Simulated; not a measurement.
{"formula": "Rb2Ce3O6", "space_group": "C2/m", "property": "relaxed structure and formation energy", "method": {"name": "r²SCAN+U (U = 1 eV on Ce)", "program": "dft", "known_error": "On oxides and halides of Ce and uranium in our tests, it missed measured formation enthalpies by 0.04 eV per atom on average."}, "notes": ["A learned potential took the relaxation's first steps, and DFT finished it. No distortion of lower symmetry was looked for, except any that an order of spins or orbitals brings, so the crystal may be unstable against one.", "The hull is built from a list of measured and predicted phases of these elements, in the same method. Most of those were relaxed by a learned potential and then loosely by DFT, which in a few left the potential's cell as it was.", "The energies of the metals with a U, and of O₂, F₂ and Cl₂, each have a shift that is fitted to measured formation enthalpies.", "The states at the Fermi level are averaged over about 0.1 eV.", "A label such as Ce1 counts that element's sites, in the structure's order.", "The formation energy is relative to bcc Rb, Ce's fitted energy and O₂'s fitted energy.", "Our list of phases has no other structure of this formula, so none was compared.", "The electrons with a U may settle in several states, and this is the lowest that a search found in this cell. The moment on Ce is the spin alone, without the orbital moment, which opposes the spin and is usually larger.", "r²SCAN+U can choose the wrong magnetic order, or give one to a crystal that really has none."], "caution": "Some of these results are doubtful; see the notes after them.", "structure": {"cell": {"a": 6.286, "b": 10.877, "c": 6.919, "beta": 107.5}, "sites": [["Rb", "4g", 0, 0.1673, 0], ["Ce", "2c", 0, 0, 0.5], ["Ce", "4h", 0, 0.3345, 0.5], ["O", "4i", 0.2695, 0, 0.3342], ["O", "8j", 0.2173, 0.1712, 0.6665]], "relaxed_in": "r²SCAN+U (U = 1 eV on Ce)", "before_relaxation": {"source": "a calculated one from the Alexandria database", "space_group": "C2/m", "cell": {"a": 6.298, "b": 10.899, "c": 6.983, "beta": 107.39}, "sites": [["Rb", "4g", 0, 0.1671, 0], ["Ce", "2c", 0, 0, 0.5], ["Ce", "4h", 0, 0.3344, 0.5], ["O", "4i", 0.2703, 0, 0.3355], ["O", "8j", 0.2171, 0.171, 0.6649]]}}, "values": {"formation_energy_eV_per_atom": -3.139, "energy_above_hull_meV_per_atom": 32, "band_gap_eV": 0.0, "states_at_fermi_level_per_eV_per_atom": 1.02, "unenhanced_sommerfeld_coefficient_mJ_per_K2_per_mol_of_atoms": 2.4, "density_g_per_cm3": 5.06, "volume_Å3_per_atom": 20.51, "magnetic_order": "ferromagnetic", "kind_of_order_is_decided_in_this_method": false, "net_moment_μB_per_formula_unit": 2.0, "dimensions_of_bonding": 3, "is_polar": false, "nearest_neighbours_Å": {"Ce–O": 2.31, "Rb–O": 3.01}, "neighbours": {"Rb": "6 O (2 at 3.01, 2 at 3.02 and 2 at 3.03 Å)", "Ce1": "6 O (2 at 2.31 and 4 at 2.39 Å) [CeO₆ octahedron, angles 78 to 102°]", "Ce2": "6 O (2 at 2.32, 2 at 2.38 and 2 at 2.39 Å) [CeO₆ octahedron, angles 79 to 103°]", "O1": "3 Ce (1 at 2.31 and 2 at 2.38 Å) and 2 Rb at 3.03 Å", "O2": "3 Ce (1 at 2.32 and 2 at 2.39 Å) and 2 Rb at 3.01 and 3.02 Å"}, "shortest_distances_of_other_pairs_Å": {"Ce–Ce": 3.6, "Rb–Rb": 3.62, "Rb–Ce": 3.91}, "lowest_mixture_of_other_formulas": [{"formula": "RbCeO2", "space_group": "R-3m", "share_of_atoms": 0.436, "formation_energy_eV_per_atom": -2.936, "structure_is_by_analogy": true}, {"formula": "Ce7O12", "space_group": "R-3", "share_of_atoms": 0.345, "formation_energy_eV_per_atom": -3.819, "structure_is_from": "the Materials Project"}, {"formula": "Rb2CeO3", "space_group": "C2/m", "share_of_atoms": 0.218, "formation_energy_eV_per_atom": -2.612, "structure_is_from": "the Materials Project"}], "energy_above_that_mixture_meV_per_atom": 32}, "notes_on_the_results": {"notes": ["One compound that might be among its lowest competing phases, Ce₁₆O₂₇ (from the Materials Project, space group P1, with 86 atoms in its primitive cell), went uncalculated, so the energy above the hull may be too low.", "Through its 6 O, each Ce shares edges with 6 Ce. That count leaves out Rb.", "The relaxed crystal is itself among the listed phases, one from Alexandria.", "The magnetic order is undecided, since the lowest states are too close to rank with confidence.", "Occupations of the f shells' natural orbitals, out of 1 for each spin, with U = 1 eV on Ce: Ce1, majority 0.66, 0.08, 0.05, 0.04, 0.02 × 2, 0.01 and minority 0.06, 0.04, 0.03, 0.02 × 2, 0.01, 0.00; Ce2, majority 0.66, 0.08, 0.05, 0.04, 0.02 × 2, 0.01 and minority 0.06, 0.04, 0.03, 0.02 × 2, 0.01, 0.00.", "The crystal comes out as a metal with its U, which suits insulators: a U favours moments, and an order of charges or orbitals that would open a gap can be missed."]}, "run_times": {"relaxation_and_ground_state": ["The learned potential PET-MAD, first guess at the structure, which DFT may not use (11 atoms): 29 s on 4 vCPUs (AMD EPYC).", "r²SCAN+U single point, 11 runs (11 atoms): from 32 s (3×3×3 k-mesh, spin-polarised, light settings) to 2.1 min (100 k-points, spin-polarised, light settings) on 4 vCPUs (Intel Xeon), summing to 14 min.", "r²SCAN+U single point, 14 runs (spin-polarised): from 39 s (11 atoms, 128 k-points, light settings) to 7.6 min (22 atoms, 64 k-points, light settings) on 16 vCPUs, summing to 41 min.", "r²SCAN+U search for the lowest filling of the orbitals, 2 runs (11 atoms, 18 k-points, spin-polarised, light settings): 27 to 40 s each on 4 vCPUs (Intel Xeon).", "r²SCAN+U relaxation (11 atoms, 180 k-points, spin-polarised, 6 steps): 1.8 min on 16 vCPUs (AMD EPYC).", "r²SCAN+U single point with band energies, 2 runs (11 atoms, 450 k-points, spin-polarised): 2.0 min (bands at 272 k-points) and 2.2 min (bands at 10 k-points) on 16 vCPUs (AMD EPYC).", "Together these used 14 vCPU-hours."]}}